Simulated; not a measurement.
{"formula": "Y2O3", "space_group": "Pnma", "property": "Seebeck coefficient against doping and temperature", "of": {"carriers": "electrons"}, "method": {"name": "Boltzmann equation at a constant relaxation time, on r²SCAN's bands with spin–orbit coupling", "program": "The DFT code and BoltzTraP2 26.3.1", "known_error": "In our only tests with gaps over 1 eV in r²SCAN, on three oxides and TiCoSb, whose gaps reach 2.2 eV, it fell short of all 14 measured coefficients, typically by a third. Our checks add no k-points between the lines that a note describes, so a value can occasionally be off by several times what they show, above all where many bands cross near an edge, as in a supercell."}, "notes": ["Each mass is that of one parabolic band with as many electrons and the same conductivity or Seebeck coefficient.", "The values without an axis are for grains of all orientations side by side.", "While one sign of carrier conducts, the coefficient depends on how the relaxation time changes with energy, and not on its length. The second set of values has scattering in proportion to the density of states, which in doped crystals missed measurements by more, nearly always falling short, and sometimes had the wrong sign.", "The highest power factor is sought among the dopings of 10¹⁷ to 10²¹ per cm³ that give the coefficient the carriers' own sign, and leave the Fermi level within 0.5 eV of the gap.", "Doping only moves the Fermi level in the static crystal's bands, which is crude at 10²¹ per cm³. Phonon drag and polarons are left out, and whether the crystal can be so doped or so heated isn't calculated.", "The remaining notes are on the crystal's structure and ground state.", "The gap in r²SCAN is typically 20 to 30% too narrow, by our tests."], "caution": "The crystal's structure or ground state is in some doubt; see the notes after the results.", "values": {"net_doping_per_cm3": [1e+18, 1e+19, 1e+20, 1e+21], "seebeck_coefficient_microvolt_per_K": {"300 K": [-444, -250, -90, -21], "600 K": [-535, -338, -156, -41], "900 K": [-588, -390, -201, -60]}, "seebeck_coefficient_with_scattering_by_density_of_states_microvolt_per_K": {"300 K": [-399, -208, -61, -6], "600 K": [-486, -291, -115, -13], "900 K": [-537, -340, -154, -21]}, "seebeck_coefficient_by_axis_microvolt_per_K": {"a": {"300 K": [-444, -250, -90, -20], "600 K": [-534, -337, -155, -38], "900 K": [-586, -389, -199, -54]}, "b": {"300 K": [-445, -252, -92, -24], "600 K": [-537, -340, -158, -47], "900 K": [-592, -395, -206, -70]}, "c": {"300 K": [-443, -249, -89, null], "600 K": [-533, -336, -154, null], "900 K": [-585, -388, -198, null]}}, "conductivity_over_relaxation_time_1e18_per_ohm_m_s": {"300 K": [0.041, 0.4, 3.9, 31], "600 K": [0.039, 0.39, 3.8, 31], "900 K": [0.038, 0.38, 3.7, 30]}, "conductivity_over_relaxation_time_by_axis_1e18_per_ohm_m_s": {"a": {"300 K": [0.042, 0.41, 4.0, 31], "600 K": [0.04, 0.4, 3.9, 31], "900 K": [0.038, 0.38, 3.7, 29]}, "b": {"300 K": [0.039, 0.39, 3.8, 33], "600 K": [0.038, 0.38, 3.7, 33], "900 K": [0.037, 0.37, 3.7, 33]}, "c": {"300 K": [0.041, 0.41, 4.0, null], "600 K": [0.04, 0.4, 3.8, null], "900 K": [0.038, 0.38, 3.7, null]}}, "fermi_level_above_the_conduction_band_bottom_eV": {"300 K": [-0.07, 0.0, 0.11, 0.47], "600 K": [-0.19, -0.07, 0.09, 0.47], "900 K": [-0.34, -0.16, 0.05, 0.45]}, "conductivity_mass_in_electron_masses": {"300 K": [0.69, 0.7, 0.72, 0.9], "600 K": [0.72, 0.72, 0.74, 0.91], "900 K": [0.75, 0.75, 0.76, 0.94]}, "seebeck_mass_in_electron_masses": {"300 K": [0.68, 0.68, 0.69, 0.69], "600 K": [0.69, 0.69, 0.69, 0.69], "900 K": [0.69, 0.69, 0.7, 0.68]}, "highest_power_factor_over_relaxation_time_1e10_W_per_m_K2_s": {"300 K": 3.4, "600 K": 9.4, "900 K": 16}, "doping_at_that_power_factor_per_cm3": {"300 K": 5e+19, "600 K": 1e+20, "900 K": 2e+20}, "seebeck_coefficient_at_that_power_factor_microvolt_per_K": {"300 K": -131, "600 K": -135, "900 K": -142}, "gap_of_these_bands_eV": 3.29}, "structure": {"cell": {"a": 5.975, "b": 3.315, "c": 12.926}, "sites": [["Y", "4c", 0.1822, 0.25, 0.198], ["Y", "4c", 0.2594, 0.25, 0.9492], ["O", "4c", 0.0255, 0.25, 0.3916], ["O", "4c", 0.1287, 0.25, 0.7806], ["O", "4c", 0.3614, 0.25, 0.5631]], "relaxed_in": "r²SCAN", "starting_structure": "a calculated one from the Materials Cloud three-dimensional crystals database, as copied in the data set Massive Atomic Diversity"}, "ground_state": {"method": "r²SCAN", "program": "dft", "energy_above_hull_meV_per_atom": 101, "magnetic_order": "none"}, "notes_on_the_results": {"notes": ["The bands have a gap of 3.29 eV, against a gap of 3.30 eV without spin–orbit coupling.", "The sums count the calculated bands' states within 1.2 eV of the band edges, with BoltzTraP2's limit on the Fermi function's argument (fd._FD_XMAX) set to 60. For the second set, our script finds the mean squared velocity at each energy in bins of 0.005 meV, on up to eight randomly shifted k-meshes.", "BoltzTraP2 interpolated the bands from 711 k-points that symmetry leaves distinct, and misses further points near the edges by about 1 meV. The crystal's lattice planes lie up to 12.9 Å apart, so each k-point near a band edge was put on a line of 16 across the zone, at right angles to those planes. As a check, the sums were repeated with lines of half as many, and with a Fourier series that is smoother from one line to the next, each time with other random shifts. That changes the given tables of Seebeck coefficients and conductivities by 3% or less, with a coefficient's size taken as at least 86 μV/K and at most 500. Any that it changes by over 5%, or doesn't give, is null, as is an axis's coefficient wherever its conductivity is. So is any mass or power factor that rests on one, or itself changes by over 10%, or whose best doping isn't settled.", "The remaining notes are on the crystal's structure and ground state.", "The crystal lies 101 meV per atom above another structure of this formula, a measured one (COD 1513300) in space group Ia-3."]}, "run_times": {"this_property": ["r²SCAN+SOC single point with band energies, 6 runs (20 atoms, 36 k-points): from 17 s (bands at 28 k-points) to 3.1 min (bands at 184 k-points) on 16 vCPUs, summing to 9.1 min.", "BoltzTraP2, band interpolation and Boltzmann transport, 3 runs (20 atoms, 15 bands): from 21 s (389 irreducible k-points) to 53 s (711 irreducible k-points) on 4 vCPUs (AMD EPYC), summing to 1.8 min.", "Together these used 2.5 vCPU-hours."]}}